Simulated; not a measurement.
{"formula": "AgZnInTe3", "space_group": "Cm", "property": "point defect", "of": {"defect": "Te vacancy", "site": ["Te", "2a", 0.4945, 0, 0.2489]}, "method": {"name": "HSE06 supercell at one k-point, with the atoms held where r²SCAN+rVV10 left them after a search in PBEsol, and corrected for its size", "program": "VASP 6.6.1, with our DFT code for the band gap and the permittivities, and pydefect 0.10.1 for the correction", "known_error": "Seven anion vacancies' levels were 0.5 eV from measured ones on average."}, "notes": ["Charges from +2 to 0 were calculated, in a supercell of 48 atoms whose images lie 10.9 Å apart. There, at one mean-value k-point, away from Γ, VASP relaxed nine defect structures with PBEsol, and then, with r²SCAN+rVV10, the best at each charge that the defect held. A relaxation stops, often at its first step in the second functional, once it is predicted to gain under 4 meV more in the first or 8 meV in the second, and that gain is counted. One that runs out of steps may have up to 50 meV left. The size correction (after Kumagai and Oba) uses a static permittivity of 11.3 to 12.0 by axis. Of three sites it is on the one that is lowest at a charge of +2, by 0.16 and 0.45 eV in PBEsol. Its other charges were started only there, and on another site its levels may differ.", "Only the nearest neighbours are listed, so longer bonds may be left out.", "The remaining notes are on the crystal's structure and ground state.", "r²SCAN+rVV10 puts Cu's and Ag's filled d levels too high, so such a compound's gap is typically 0.6 to 1.1 eV too narrow, and can close.", "With spin–orbit coupling a gap in r²SCAN+rVV10 is usually too narrow, so it needn't be nearer the real one than the gap without."], "caution": "Some of these results are doubtful; see the notes after them.", "values": {"host_band_gap_eV": 1.02, "stable_charges": [2, 0], "further_charges_may_be_stable": true, "transition_levels": [{"charges": "+2/0", "above_valence_band_eV": 0.16, "below_conduction_band_eV": 0.86}]}, "structure": {"cell": {"a": 14.823, "b": 4.45, "c": 6.367, "beta": 115.52}, "sites": [["Ag", "2a", 0, 0, 0], ["Zn", "2a", 0.3389, 0, 0.3382], ["In", "2a", 0.6688, 0, 0.6552], ["Te", "2a", 0.1746, 0, 0.9364], ["Te", "2a", 0.4945, 0, 0.2489], ["Te", "2a", 0.8377, 0, 0.5656]], "relaxed_in": "r²SCAN+rVV10", "starting_structure": "a calculated one, made by putting other elements into a structure from the Materials Project or the Crystallography Open Database and relaxing it with the learned potential PET-OMat"}, "ground_state": {"method": "r²SCAN+rVV10", "program": "our DFT code", "energy_above_hull_meV_per_atom": 14, "magnetic_order": "none"}, "notes_on_the_results": {"notes": ["VASP then ran HSE06 on three of the defect's structures and on the perfect cell, with the atoms held. Those are the states that were stable in r²SCAN or might become so, and the hybrid hasn't tested any other charge. The valence-band top is the perfect cell's highest level, moved by r²SCAN's step from its k-point to the true top, and the gap of 1.0 eV is HSE06's by our DFT code. These values leave out spin–orbit coupling, which narrows the ground state's gap by 0.12 eV.", "As the Fermi level rises through the gap, the defect's charge goes from +2 to 0. (+2/0) lies 0.16 eV above the valence-band top and 0.86 eV below the conduction-band bottom. It takes more than one electron at once (negative U), and there the charge +1 lies 0.17 eV higher. No negative state was found to be stable in the gap.", "Counting from the valence-band top, the study from r²SCAN+rVV10's energies, in the same gap, has (+2/0) at 0.03 eV.", "At a charge of +2, one In atom nearby moves 1.0 Å away from the site, and then has 3 Te at 2.70 to 2.78 Å. At a charge of 0, one In atom nearby moves 1.1 Å towards the site, and then has 3 Te at 3.06 to 3.20 Å.", "No run was made at a negative charge, since the search stops where PBEsol shows no level of the defect's own for more electrons, so such a state isn't ruled out. That near the valence-band top, and at so high a charge, (+2/0) may not lie in the gap at all, given the error of the correction for the cell's size."]}, "run_times": {"this_property": ["Our DFT code, r²SCAN single point, 2 runs (6 atoms): 9 s (48 k-points) and 20 s (192 k-points) on 4 vCPUs (AMD EPYC).", "Our DFT code, r²SCAN single point with band energies (6 atoms, 135 k-points, bands at 164 k-points): 15 s on 16 vCPUs (AMD EPYC).", "Our DFT code, r²SCAN single point with band energies, 2 runs (6 atoms, 135 k-points): 21 s (bands at 16 k-points) and 30 s (bands at 4 k-points) on 4 vCPUs (AMD EPYC).", "Our DFT code, HSE06 single point with band energies (6 atoms, 72 k-points, bands at 1 k-point): 72 s on 16 vCPUs (AMD EPYC).", "Our DFT code, HSE06 single point (6 atoms, 72 k-points): 63 s on 16 vCPUs (AMD EPYC).", "Our DFT code, r²SCAN DFPT Γ-point phonons, permittivity and Born charges with their ground state (6 atoms, 192 k-points, further k-points of its own for the field's response): 1.7 min on 16 vCPUs (AMD EPYC).", "pydefect, finite-size charge corrections, 10 runs: 2 to 3 s each on 4 vCPUs, summing to 24 s.", "Its runs, timed or not, include those on the perfect crystal, and the semilocal search for the defect's structures."]}}